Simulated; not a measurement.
{"formula": "BaTe3", "space_group": "P-42_1m", "property": "Bader charges", "method": {"name": "r²SCAN+rVV10, with Bader's analysis of the density", "program": "our DFT code", "known_error": "In our tests on over 100 crystals, our DFT code's and VASP's mean charges of an element differed by 0.01 e in the median, and by about 0.3 e at most, in perchlorates, where our DFT code's match a calculation with all the electrons."}, "notes": ["Sites are numbered by element in the order of the structure's list, and are given only where an element's atoms differ by 0.05 e or more.", "A Bader charge is not an oxidation state: in a salt it's usually smaller, and in an alloy it also counts how the atoms share the space.", "Our own script averages the atoms' charges, and gives any maximum of the density on a bond between two like atoms of a non-metal or metalloid to those atoms.", "The values leave out spin–orbit coupling.", "The remaining notes are on the crystal's structure and ground state.", "Without spin–orbit coupling, a narrow gap in r²SCAN+rVV10 of a compound of Sb, Te, Hg or Tl can be too wide as well as too narrow."], "values": {"mean_charges_e": {"Ba": 1.4, "Te": -0.47}, "charges_of_unlike_sites_e": {"Te1": -0.09, "Te2": -0.66}, "mean_basin_volumes_Å3": {"Ba": 27.9, "Te": 37.4}}, "structure": {"cell": {"a": 7.967, "c": 4.415}, "sites": [["Ba", "2a", 0, 0, 0], ["Te", "2c", 0, 0.5, 0.1175], ["Te", "4e", 0.2001, 0.7001, 0.4961]], "relaxed_in": "r²SCAN+rVV10", "starting_structure": "a calculated one from the Materials Project"}, "ground_state": {"method": "r²SCAN+rVV10", "program": "our DFT code", "energy_above_hull_meV_per_atom": 0, "magnetic_order": "none"}, "run_times": {"this_property": ["Our DFT code, r²SCAN+rVV10 single point with Bader charges (8 atoms, 160 k-points): 14 s on 4 vCPUs (AMD EPYC)."]}}